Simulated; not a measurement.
{"formula": "VAgZn2", "space_group": "P4/mmm", "property": "Bader charges", "method": {"name": "r²SCAN, with Bader's analysis of the density", "program": "our DFT code", "known_error": "In our tests on over 100 crystals, our DFT code's and VASP's mean charges of an element differed by 0.01 e in the median, and by about 0.3 e at most, in perchlorates, where our DFT code's match a calculation with all the electrons."}, "notes": ["A Bader charge is not an oxidation state: in a salt it's usually smaller, and in an alloy it also counts how the atoms share the space.", "Our own script averages the atoms' charges, and gives any maximum of the density on a bond between two like atoms of a non-metal or metalloid to those atoms.", "Electrons between the atoms, as in an electride, count as an atom's unless the density has a maximum there."], "caution": "The crystal's structure or ground state is in some doubt; see the notes after the results.", "structure": {"cell": {"a": 2.743, "c": 7.872}, "sites": [["V", "1a", 0, 0, 0], ["Ag", "1b", 0, 0, 0.5], ["Zn", "2h", 0.5, 0.5, 0.2435]], "relaxed_in": "r²SCAN", "starting_structure": "a calculated one from the Alexandria database"}, "values": {"mean_charges_e": {"V": 0.63, "Ag": -0.23, "Zn": -0.2}, "mean_basin_volumes_Å3": {"V": 12.7, "Ag": 17.0, "Zn": 14.8}}, "ground_state": {"method": "r²SCAN", "program": "our DFT code", "energy_above_hull_meV_per_atom": 38, "magnetic_order": "antiferromagnetic"}, "notes_on_the_results": {"notes": ["The remaining notes are on the crystal's structure and ground state.", "Only some starts reach its moments, and DFT often gives such a metal moments that the real one lacks, so this one's may not be real.", "In its magnetic order, a distortion shifts atoms by up to 0.03 Å, which is averaged out in the structure that is given."]}, "run_times": {"this_property": ["Our DFT code, r²SCAN single point with Bader charges (16 atoms, 1,152 k-points, spin-polarised): 63 s on 16 vCPUs (AMD EPYC)."]}}